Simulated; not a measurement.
{"material": "amorphous La₀.₇Lu₀.₃O₁.₅ on 4H-SiC", "family": "amorphous insulators on GaN and silicon carbide", "design": {"channel": "4H-SiC", "host": "La", "guest": "Lu", "share": 0.3, "nitrogen": 0}, "what": "one periodic stack of amorphous La₀.₇Lu₀.₃O₁.₅ and 4H-SiC(0001), with two interfaces", "formula": "La24Lu10C120H24O63Si120", "method": "Quenched from the melt with the learned potential PET-MAD, and partly relaxed in r²SCAN with the channel's inner planes held. The barriers use this stack's line-up, HSE06 edges for the channel, and dielectric-dependent PBE0 edges for the vibrating glass. The channel is two mirrored halves, whose backs are capped with hydrogen and face each other across a gap.", "check_against_measurements": {"summary": "Barriers for holes were compared with 18 photoemission values from three groups, mostly of simple oxides on GaN. A change of insulator within one group's values was 0.63 eV off, against 1.03 eV for predicting no change, but among the metal oxides alone it was hardly better than predicting no change. Barriers for electrons failed the same check (1.6 eV off, no better than no change), and oxynitrides, the interface's own dipole and the other properties are unchecked.", "properties": {"barrier for holes": {"bar": "missed, with an error in a change of 0.63 eV, where 0.5 was allowed and predicting no change gives 1.03", "least_change_taken_as_resolved": "0.65 eV"}}, "failed": {"barrier for electrons": "an error in a change of 1.63 eV, against a bar of 0.50 and 1.60 for predicting no change"}}, "known_limit": "Against 12 measured cases on GaN and SiC, ten of this method's conduction edges were within about 0.8 eV, as often high as low. MgO's was about 3 eV too low, and that of an oxide of Al and Ti 1.5 eV too high. So a change in the barrier for electrons between insulators was no better than predicting none.", "caveats": ["By our own rule, a cell is partly crystallised if its cations' strongest Bragg peak is over half a perfect crystal's. Glassy ones have 0.15 to 0.4 of it, and some lie between.", "The hybrid's gaps of these glasses can miss those of real films by about 2 eV either way. Silica's is 9.9 eV against a measured 8.9 (Afanas'ev and Stesmans, 2000), and MgO's barriers on GaN are 2.3 eV for holes and 0.1 for electrons, against a measured 1.2 and 2.8 (Supardan and colleagues, 2019)."], "quench_ps": 13.8, "partly_crystallised": false, "strongest_bragg_peak_of_the_cations": 0.447, "barriers_ev": {"electrons": 0.617, "holes": 1.444}, "r2scan_gap_at_one_k_point_ev": 1.502, "largest_force_left_ev_angstrom": 0.522, "structure_from_learned_potential": {"lattice_angstrom": [[9.228, 5.328, 0.0], [-9.228, 5.328, 0.0], [0.0, 0.0, 45.689]], "sites_fractional": [["Si", 0.0016, 0.5021, 0.593], ["Si", 0.1639, 0.8319, 0.6006], ["Si", 0.9988, 0.9986, 0.6021], ["Si", 0.1694, 0.336, 0.6011], ["Si", 0.3331, 0.6665, 0.6018], ["Si", 0.334, 0.165, 0.6013], ["Si", 0.5025, 0.5012, 0.6007], ["Si", 0.669, 0.8336, 0.601], ["Si", 0.4958, 0.9971, 0.6004], ["Si", 0.6724, 0.3317, 0.6004], ["Si", 0.834, 0.6638, 0.599], ["Si", 0.8357, 0.1665, 0.6003], ["C", 0.1701, 0.6698, 0.5855], ["C", 0.3311, 0.9988, 0.5862], ["C", 0.1671, 0.1667, 0.5877], ["C", 0.335, 0.5009, 0.5868], ["C", 0.5, 0.832, 0.587], ["C", 0.5025, 0.3325, 0.5873], ["C", 0.6676, 0.6665, 0.5862], ["C", 0.835, 0.0005, 0.5865], ["C", 0.6669, 0.1636, 0.5865], ["C", 0.8325, 0.4983, 0.5843], ["C", 0.9995, 0.8334, 0.5863], ["C", 0.0018, 0.3327, 0.5856], ["Si", 0.1678, 0.6677, 0.5442], ["Si", 0.3328, 1.0, 0.545], ["Si", 0.1667, 0.1665, 0.5456], ["Si", 0.3339, 0.5003, 0.5453], ["Si", 0.5, 0.8329, 0.5454], ["Si", 0.5002, 0.3329, 0.5454], ["Si", 0.6665, 0.6669, 0.545], ["Si", 0.8335, 0.9998, 0.5452], ["Si", 0.6663, 0.1656, 0.5451], ["Si", 0.8327, 0.4996, 0.5436], ["Si", 0.0, 0.8341, 0.5451], ["Si", 0.0003, 0.3328, 0.5442], ["C", 0.1667, 0.5, 0.531], ["C", 0.3333, 0.8333, 0.531], ["C", 0.1667, 1.0, 0.531], ["C", 0.3333, 0.3333, 0.531], ["C", 0.5, 0.6667, 0.531], ["C", 0.5, 0.1667, 0.531], ["C", 0.6667, 0.5, 0.531], ["C", 0.8333, 0.8333, 0.531], ["C", 0.6667, 1.0, 0.531], ["C", 0.8333, 0.3333, 0.531], ["C", 0.0, 0.6667, 0.531], ["C", 0.0, 0.1667, 0.531], ["Si", 0.1667, 0.5, 0.4896], ["Si", 0.3333, 0.8333, 0.4896], ["Si", 0.1667, 1.0, 0.4896], ["Si", 0.3333, 0.3333, 0.4896], ["Si", 0.5, 0.6667, 0.4896], ["Si", 0.5, 0.1667, 0.4896], ["Si", 0.6667, 0.5, 0.4896], ["Si", 0.8333, 0.8333, 0.4896], ["Si", 0.6667, 1.0, 0.4896], ["Si", 0.8333, 0.3333, 0.4896], ["Si", 0.0, 0.6667, 0.4896], ["Si", 0.0, 0.1667, 0.4896], ["C", 0.1667, 0.6667, 0.4758], ["C", 0.3333, 0.0, 0.4758], ["C", 0.1667, 0.1667, 0.4758], ["C", 0.3333, 0.5, 0.4758], ["C", 0.5, 0.8333, 0.4758], ["C", 0.5, 0.3333, 0.4758], ["C", 0.6667, 0.6667, 0.4758], ["C", 0.8333, 0.0, 0.4758], ["C", 0.6667, 0.1667, 0.4758], ["C", 0.8333, 0.5, 0.4758], ["C", 0.0, 0.8333, 0.4758], ["C", 0.0, 0.3333, 0.4758], ["Si", 0.1667, 0.6667, 0.4345], ["Si", 0.3333, 0.0, 0.4345], ["Si", 0.1667, 0.1667, 0.4345], ["Si", 0.3333, 0.5, 0.4345], ["Si", 0.5, 0.8333, 0.4345], ["Si", 0.5, 0.3333, 0.4345], ["Si", 0.6667, 0.6667, 0.4345], ["Si", 0.8333, 0.0, 0.4345], ["Si", 0.6667, 0.1667, 0.4345], ["Si", 0.8333, 0.5, 0.4345], ["Si", 0.0, 0.8333, 0.4345], ["Si", 0.0, 0.3333, 0.4345], ["C", 1.0, 0.5, 0.4208], ["C", 0.1667, 0.8333, 0.4208], ["C", 0.0, 0.0, 0.4208], ["C", 0.1667, 0.3333, 0.4208], ["C", 0.3333, 0.6667, 0.4208], ["C", 0.3333, 0.1667, 0.4208], ["C", 0.5, 0.5, 0.4208], ["C", 0.6667, 0.8333, 0.4208], ["C", 0.5, 1.0, 0.4208], ["C", 0.6667, 0.3333, 0.4208], ["C", 0.8333, 0.6667, 0.4208], ["C", 0.8333, 0.1667, 0.4208], ["Si", 1.0, 0.5, 0.3794], ["Si", 0.1667, 0.8333, 0.3794], ["Si", 0.0, 0.0, 0.3794], ["Si", 0.1667, 0.3333, 0.3794], ["Si", 0.3333, 0.6667, 0.3794], ["Si", 0.3333, 0.1667, 0.3794], ["Si", 0.5, 0.5, 0.3794], ["Si", 0.6667, 0.8333, 0.3794], ["Si", 0.5, 1.0, 0.3794], ["Si", 0.6667, 0.3333, 0.3794], ["Si", 0.8333, 0.6667, 0.3794], ["Si", 0.8333, 0.1667, 0.3794], ["C", 0.1667, 0.6667, 0.3656], ["C", 0.3333, 0.0, 0.3656], ["C", 0.1667, 0.1667, 0.3656], ["C", 0.3333, 0.5, 0.3656], ["C", 0.5, 0.8333, 0.3656], ["C", 0.5, 0.3333, 0.3656], ["C", 0.6667, 0.6667, 0.3656], ["C", 0.8333, 0.0, 0.3656], ["C", 0.6667, 0.1667, 0.3656], ["C", 0.8333, 0.5, 0.3656], ["C", 0.0, 0.8333, 0.3656], ["C", 0.0, 0.3333, 0.3656], ["H", 0.1667, 0.6667, 0.3421], ["H", 0.3333, 0.0, 0.3421], ["H", 0.1667, 0.1667, 0.3421], ["H", 0.3333, 0.5, 0.3421], ["H", 0.5, 0.8333, 0.3421], ["H", 0.5, 0.3333, 0.3421], ["H", 0.6667, 0.6667, 0.3421], ["H", 0.8333, 0.0, 0.3421], ["H", 0.6667, 0.1667, 0.3421], ["H", 0.8333, 0.5, 0.3421], ["H", 0.0, 0.8333, 0.3421], ["H", 0.0, 0.3333, 0.3421], ["Si", 0.0007, 0.5012, 0.9985], ["Si", 0.1689, 0.8394, 0.9975], ["Si", 0.0052, 0.0063, 0.9996], ["Si", 0.1677, 0.3366, 0.0033], ["Si", 0.333, 0.6726, 0.9996], ["Si", 0.3406, 0.176, 0.0], ["Si", 0.4965, 0.5081, 0.0011], ["Si", 0.6644, 0.8365, 0.9985], ["Si", 0.5021, 0.0061, 0.0002], ["Si", 0.6706, 0.3344, 0.0005], ["Si", 0.8301, 0.667, 0.9983], ["Si", 0.8368, 0.1679, 0.9996], ["C", 0.1652, 0.6703, 0.0126], ["C", 0.3337, 0.0045, 0.0134], ["C", 0.1709, 0.1707, 0.0144], ["C", 0.3313, 0.5059, 0.0151], ["C", 0.4998, 0.8368, 0.0137], ["C", 0.5053, 0.3416, 0.0138], ["C", 0.667, 0.6715, 0.0134], ["C", 0.8349, 0.0012, 0.0132], ["C", 0.6705, 0.169, 0.0142], ["C", 0.8359, 0.5031, 0.0132], ["C", 0.0002, 0.8354, 0.0123], ["C", 0.9995, 0.3359, 0.0141], ["Si", 0.1661, 0.6676, 0.0544], ["Si", 0.3329, 0.0003, 0.0547], ["Si", 0.1673, 0.1671, 0.0555], ["Si", 0.3327, 0.5009, 0.0558], ["Si", 0.5, 0.8338, 0.0548], ["Si", 0.5012, 0.3348, 0.0551], ["Si", 0.6672, 0.6679, 0.0548], ["Si", 0.8332, 0.9997, 0.0546], ["Si", 0.6675, 0.1669, 0.0552], ["Si", 0.8341, 0.5008, 0.0547], ["Si", 1.0, 0.8333, 0.0542], ["Si", 0.9999, 0.3339, 0.0553], ["C", 0.1667, 0.5, 0.0688], ["C", 0.3333, 0.8333, 0.0688], ["C", 0.1667, 1.0, 0.0688], ["C", 0.3333, 0.3333, 0.0688], ["C", 0.5, 0.6667, 0.0688], ["C", 0.5, 0.1667, 0.0688], ["C", 0.6667, 0.5, 0.0688], ["C", 0.8333, 0.8333, 0.0688], ["C", 0.6667, 1.0, 0.0688], ["C", 0.8333, 0.3333, 0.0688], ["C", 0.0, 0.6667, 0.0688], ["C", 0.0, 0.1667, 0.0688], ["Si", 0.1667, 0.5, 0.1102], ["Si", 0.3333, 0.8333, 0.1102], ["Si", 0.1667, 1.0, 0.1102], ["Si", 0.3333, 0.3333, 0.1102], ["Si", 0.5, 0.6667, 0.1102], ["Si", 0.5, 0.1667, 0.1102], ["Si", 0.6667, 0.5, 0.1102], ["Si", 0.8333, 0.8333, 0.1102], ["Si", 0.6667, 1.0, 0.1102], ["Si", 0.8333, 0.3333, 0.1102], ["Si", 0.0, 0.6667, 0.1102], ["Si", 0.0, 0.1667, 0.1102], ["C", 0.1667, 0.6667, 0.124], ["C", 0.3333, 0.0, 0.124], ["C", 0.1667, 0.1667, 0.124], ["C", 0.3333, 0.5, 0.124], ["C", 0.5, 0.8333, 0.124], ["C", 0.5, 0.3333, 0.124], ["C", 0.6667, 0.6667, 0.124], ["C", 0.8333, 0.0, 0.124], ["C", 0.6667, 0.1667, 0.124], ["C", 0.8333, 0.5, 0.124], ["C", 0.0, 0.8333, 0.124], ["C", 0.0, 0.3333, 0.124], ["Si", 0.1667, 0.6667, 0.1653], ["Si", 0.3333, 0.0, 0.1653], ["Si", 0.1667, 0.1667, 0.1653], ["Si", 0.3333, 0.5, 0.1653], ["Si", 0.5, 0.8333, 0.1653], ["Si", 0.5, 0.3333, 0.1653], ["Si", 0.6667, 0.6667, 0.1653], ["Si", 0.8333, 0.0, 0.1653], ["Si", 0.6667, 0.1667, 0.1653], ["Si", 0.8333, 0.5, 0.1653], ["Si", 0.0, 0.8333, 0.1653], ["Si", 0.0, 0.3333, 0.1653], ["C", 1.0, 0.5, 0.179], ["C", 0.1667, 0.8333, 0.179], ["C", 0.0, 0.0, 0.179], ["C", 0.1667, 0.3333, 0.179], ["C", 0.3333, 0.6667, 0.179], ["C", 0.3333, 0.1667, 0.179], ["C", 0.5, 0.5, 0.179], ["C", 0.6667, 0.8333, 0.179], ["C", 0.5, 1.0, 0.179], ["C", 0.6667, 0.3333, 0.179], ["C", 0.8333, 0.6667, 0.179], ["C", 0.8333, 0.1667, 0.179], ["Si", 1.0, 0.5, 0.2204], ["Si", 0.1667, 0.8333, 0.2204], ["Si", 0.0, 0.0, 0.2204], ["Si", 0.1667, 0.3333, 0.2204], ["Si", 0.3333, 0.6667, 0.2204], ["Si", 0.3333, 0.1667, 0.2204], ["Si", 0.5, 0.5, 0.2204], ["Si", 0.6667, 0.8333, 0.2204], ["Si", 0.5, 1.0, 0.2204], ["Si", 0.6667, 0.3333, 0.2204], ["Si", 0.8333, 0.6667, 0.2204], ["Si", 0.8333, 0.1667, 0.2204], ["C", 0.1667, 0.6667, 0.2342], ["C", 0.3333, 0.0, 0.2342], ["C", 0.1667, 0.1667, 0.2342], ["C", 0.3333, 0.5, 0.2342], ["C", 0.5, 0.8333, 0.2342], ["C", 0.5, 0.3333, 0.2342], ["C", 0.6667, 0.6667, 0.2342], ["C", 0.8333, 0.0, 0.2342], ["C", 0.6667, 0.1667, 0.2342], ["C", 0.8333, 0.5, 0.2342], ["C", 0.0, 0.8333, 0.2342], ["C", 0.0, 0.3333, 0.2342], ["H", 0.1667, 0.6667, 0.2577], ["H", 0.3333, 0.0, 0.2577], ["H", 0.1667, 0.1667, 0.2577], ["H", 0.3333, 0.5, 0.2577], ["H", 0.5, 0.8333, 0.2577], ["H", 0.5, 0.3333, 0.2577], ["H", 0.6667, 0.6667, 0.2577], ["H", 0.8333, 0.0, 0.2577], ["H", 0.6667, 0.1667, 0.2577], ["H", 0.8333, 0.5, 0.2577], ["H", 0.0, 0.8333, 0.2577], ["H", 0.0, 0.3333, 0.2577], ["La", 0.3985, 0.9331, 0.7711], ["O", 0.8522, 0.1727, 0.964], ["O", 0.9006, 0.3671, 0.7515], ["O", 0.9289, 0.5272, 0.6961], ["O", 0.1633, 0.4696, 0.6918], ["O", 0.3352, 0.3445, 0.9133], ["O", 0.8482, 0.2115, 0.6976], ["Lu", 0.5241, 0.4556, 0.8073], ["O", 0.0241, 0.0265, 0.9643], ["O", 0.4817, 0.2206, 0.8072], ["La", 0.2134, 0.0672, 0.9267], ["Lu", 0.1232, 0.5629, 0.8684], ["La", 0.0311, 0.7066, 0.8025], ["O", 0.9875, 0.7294, 0.7519], ["O", 0.7036, 0.2508, 0.8498], ["O", 0.6383, 0.8158, 0.6925], ["O", 0.1714, 0.8455, 0.9615], ["Lu", 0.2392, 0.1076, 0.8022], ["O", 0.6454, 0.0253, 0.7521], ["La", 0.8295, 0.7751, 0.6698], ["O", 0.3376, 0.1618, 0.6375], ["La", 0.9869, 0.4366, 0.6581], ["O", 0.0086, 0.9351, 0.8045], ["O", 0.8204, 0.9562, 0.8518], ["O", 0.606, 0.6722, 0.7859], ["La", 0.2957, 0.9738, 0.6708], ["La", 0.0177, 0.9313, 0.8611], ["O", 0.0614, 0.1437, 0.8903], ["La", 0.6639, 0.0288, 0.6688], ["O", 0.6592, 0.842, 0.963], ["La", 0.7282, 0.6145, 0.7489], ["Lu", 0.0454, 0.9535, 0.7407], ["O", 0.3533, 0.9935, 0.9001], ["O", 0.57, 0.9965, 0.8111], ["O", 0.3553, 0.1972, 0.9648], ["O", 0.504, 0.0159, 0.9652], ["O", 0.3002, 0.3346, 0.7908], ["Lu", 0.2928, 0.3221, 0.8682], ["O", 0.8507, 0.1807, 0.6359], ["La", 0.7205, 0.2723, 0.7929], ["O", 0.0097, 0.6875, 0.8685], ["O", 0.2673, 0.057, 0.7572], ["La", 0.2131, 0.4617, 0.9355], ["O", 0.2618, 0.9143, 0.8143], ["La", 0.4013, 0.5753, 0.6752], ["Lu", 0.8128, 0.2999, 0.9326], ["O", 0.3365, 0.3127, 0.6874], ["O", 0.2536, 0.1262, 0.85], ["O", 0.5178, 0.4489, 0.8532], ["Lu", 0.8787, 0.153, 0.7424], ["O", 0.4837, 0.9937, 0.636], ["O", 0.7561, 0.524, 0.8049], ["O", 0.3193, 0.661, 0.637], ["O", 0.6164, 0.3596, 0.7524], ["La", 0.7663, 0.4832, 0.858], ["O", 0.9817, 0.4789, 0.8282], ["O", 0.5053, 0.5017, 0.6365], ["O", 0.6752, 0.3266, 0.9649], ["O", 0.075, 0.9459, 0.6948], ["O", 0.3278, 0.6726, 0.9639], ["O", 0.2836, 0.65, 0.9024], ["O", 0.6951, 0.3381, 0.6356], ["La", 0.0959, 0.1853, 0.6764], ["O", 0.6778, 0.8373, 0.6365], ["O", 0.4741, 0.518, 0.9663], ["O", 0.0905, 0.1778, 0.7324], ["O", 0.8186, 0.8973, 0.7461], ["La", 0.5603, 0.4204, 0.9359], ["O", 0.1594, 0.8234, 0.636], ["Lu", 0.5668, 0.7984, 0.7348], ["La", 0.9865, 0.6724, 0.9273], ["O", 0.8355, 0.6466, 0.634], ["O", 0.9045, 0.18, 0.7939], ["La", 0.7534, 0.921, 0.8022], ["La", 0.3695, 0.3158, 0.7369], ["Lu", 0.7347, 0.3413, 0.7144], ["O", 0.1752, 0.4088, 0.8484], ["O", 0.1614, 0.3451, 0.6365], ["La", 0.4541, 0.0599, 0.8482], ["O", 0.7658, 0.4604, 0.9098], ["O", 0.7379, 0.1035, 0.9068], ["O", 0.1933, 0.647, 0.7799], ["O", 0.543, 0.1734, 0.6897], ["La", 0.4443, 0.8729, 0.9275], ["La", 0.1154, 0.5977, 0.7296], ["La", 0.1202, 0.4085, 0.798], ["O", 0.8169, 0.6527, 0.9628], ["La", 0.8895, 0.1938, 0.8645], ["O", 0.9739, 0.867, 0.9114], ["La", 0.8419, 0.9761, 0.9307], ["Lu", 0.5349, 0.3453, 0.6631], ["O", 0.3667, 0.8008, 0.725], ["O", 0.9997, 0.4073, 0.9013], ["O", 0.9936, 0.9937, 0.6379], ["O", 0.9991, 0.4879, 0.9623], ["O", 0.6636, 0.4971, 0.6969], ["O", 0.4739, 0.5664, 0.7306]]}, "structure_after_r2scan": {"lattice_angstrom": [[9.228, 5.328, 0.0], [-9.228, 5.328, 0.0], [0.0, 0.0, 45.689]], "sites_fractional": [["Si", 0.0044, 0.5003, 0.5893], ["Si", 0.1647, 0.8304, 0.5999], ["Si", 0.0036, 0.0012, 0.6022], ["Si", 0.1719, 0.3353, 0.6008], ["Si", 0.3385, 0.6677, 0.6014], ["Si", 0.3353, 0.1666, 0.5991], ["Si", 0.5024, 0.5, 0.601], ["Si", 0.6705, 0.8365, 0.6008], ["Si", 0.4942, 0.9979, 0.5994], ["Si", 0.6659, 0.3291, 0.5999], ["Si", 0.8375, 0.6652, 0.6005], ["Si", 0.8326, 0.1667, 0.6018], ["C", 0.1715, 0.6677, 0.5855], ["C", 0.3297, 0.9976, 0.5852], ["C", 0.168, 0.1673, 0.5866], ["C", 0.3366, 0.501, 0.5866], ["C", 0.5023, 0.834, 0.5864], ["C", 0.5032, 0.3344, 0.5861], ["C", 0.67, 0.6673, 0.5873], ["C", 0.8374, 0.0031, 0.5873], ["C", 0.6664, 0.1646, 0.5865], ["C", 0.8342, 0.4975, 0.5855], ["C", 0.9999, 0.8331, 0.5865], ["C", 0.0013, 0.331, 0.5861], ["Si", 0.1688, 0.668, 0.5437], ["Si", 0.3321, 0.9997, 0.5447], ["Si", 0.1669, 0.1666, 0.5453], ["Si", 0.3347, 0.5002, 0.5454], ["Si", 0.5008, 0.8331, 0.5453], ["Si", 0.5001, 0.3331, 0.545], ["Si", 0.6672, 0.6673, 0.5456], ["Si", 0.8337, 0.0004, 0.5457], ["Si", 0.6661, 0.1654, 0.5452], ["Si", 0.8322, 0.4995, 0.5436], ["Si", 0.9998, 0.8344, 0.5453], ["Si", 0.9999, 0.3314, 0.5439], ["C", 0.1667, 0.5, 0.531], ["C", 0.3333, 0.8333, 0.531], ["C", 0.1667, 1.0, 0.531], ["C", 0.3333, 0.3333, 0.531], ["C", 0.5, 0.6667, 0.531], ["C", 0.5, 0.1667, 0.531], ["C", 0.6667, 0.5, 0.531], ["C", 0.8333, 0.8333, 0.531], ["C", 0.6667, 1.0, 0.531], ["C", 0.8333, 0.3333, 0.531], ["C", 0.0, 0.6667, 0.531], ["C", 0.0, 0.1667, 0.531], ["Si", 0.1667, 0.5, 0.4896], ["Si", 0.3333, 0.8333, 0.4896], ["Si", 0.1667, 1.0, 0.4896], ["Si", 0.3333, 0.3333, 0.4896], ["Si", 0.5, 0.6667, 0.4896], ["Si", 0.5, 0.1667, 0.4896], ["Si", 0.6667, 0.5, 0.4896], ["Si", 0.8333, 0.8333, 0.4896], ["Si", 0.6667, 1.0, 0.4896], ["Si", 0.8333, 0.3333, 0.4896], ["Si", 0.0, 0.6667, 0.4896], ["Si", 0.0, 0.1667, 0.4896], ["C", 0.1667, 0.6667, 0.4758], ["C", 0.3333, 0.0, 0.4758], ["C", 0.1667, 0.1667, 0.4758], ["C", 0.3333, 0.5, 0.4758], ["C", 0.5, 0.8333, 0.4758], ["C", 0.5, 0.3333, 0.4758], ["C", 0.6667, 0.6667, 0.4758], ["C", 0.8333, 0.0, 0.4758], ["C", 0.6667, 0.1667, 0.4758], ["C", 0.8333, 0.5, 0.4758], ["C", 0.0, 0.8333, 0.4758], ["C", 0.0, 0.3333, 0.4758], ["Si", 0.1667, 0.6667, 0.4345], ["Si", 0.3333, 0.0, 0.4345], ["Si", 0.1667, 0.1667, 0.4345], ["Si", 0.3333, 0.5, 0.4345], ["Si", 0.5, 0.8333, 0.4345], ["Si", 0.5, 0.3333, 0.4345], ["Si", 0.6667, 0.6667, 0.4345], ["Si", 0.8333, 0.0, 0.4345], ["Si", 0.6667, 0.1667, 0.4345], ["Si", 0.8333, 0.5, 0.4345], ["Si", 0.0, 0.8333, 0.4345], ["Si", 0.0, 0.3333, 0.4345], ["C", 1.0, 0.5, 0.4208], ["C", 0.1667, 0.8333, 0.4208], ["C", 0.0, 0.0, 0.4208], ["C", 0.1667, 0.3333, 0.4208], ["C", 0.3333, 0.6667, 0.4208], ["C", 0.3333, 0.1667, 0.4208], ["C", 0.5, 0.5, 0.4208], ["C", 0.6667, 0.8333, 0.4208], ["C", 0.5, 1.0, 0.4208], ["C", 0.6667, 0.3333, 0.4208], ["C", 0.8333, 0.6667, 0.4208], ["C", 0.8333, 0.1667, 0.4208], ["Si", 1.0, 0.5, 0.3794], ["Si", 0.1667, 0.8333, 0.3794], ["Si", 0.0, 0.0, 0.3794], ["Si", 0.1667, 0.3333, 0.3794], ["Si", 0.3333, 0.6667, 0.3794], ["Si", 0.3333, 0.1667, 0.3794], ["Si", 0.5, 0.5, 0.3794], ["Si", 0.6667, 0.8333, 0.3794], ["Si", 0.5, 1.0, 0.3794], ["Si", 0.6667, 0.3333, 0.3794], ["Si", 0.8333, 0.6667, 0.3794], ["Si", 0.8333, 0.1667, 0.3794], ["C", 0.1667, 0.6667, 0.3656], ["C", 0.3333, 0.0, 0.3656], ["C", 0.1667, 0.1667, 0.3656], ["C", 0.3333, 0.5, 0.3656], ["C", 0.5, 0.8333, 0.3656], ["C", 0.5, 0.3333, 0.3656], ["C", 0.6667, 0.6667, 0.3656], ["C", 0.8333, 0.0, 0.3656], ["C", 0.6667, 0.1667, 0.3656], ["C", 0.8333, 0.5, 0.3656], ["C", 0.0, 0.8333, 0.3656], ["C", 0.0, 0.3333, 0.3656], ["H", 0.1667, 0.6667, 0.3421], ["H", 0.3333, 0.0, 0.3421], ["H", 0.1667, 0.1667, 0.3421], ["H", 0.3333, 0.5, 0.3421], ["H", 0.5, 0.8333, 0.3421], ["H", 0.5, 0.3333, 0.3421], ["H", 0.6667, 0.6667, 0.3421], ["H", 0.8333, 0.0, 0.3421], ["H", 0.6667, 0.1667, 0.3421], ["H", 0.8333, 0.5, 0.3421], ["H", 0.0, 0.8333, 0.3421], ["H", 0.0, 0.3333, 0.3421], ["Si", 0.9994, 0.4987, 0.9988], ["Si", 0.1655, 0.834, 0.9974], ["Si", 0.0017, 0.0004, 0.9997], ["Si", 0.1662, 0.3319, 0.0097], ["Si", 0.3302, 0.6692, 0.9995], ["Si", 0.3396, 0.171, 0.9999], ["Si", 0.4961, 0.5032, 0.0008], ["Si", 0.6616, 0.8312, 0.9985], ["Si", 0.5003, 0.0021, 0.9995], ["Si", 0.6693, 0.3303, 0.0005], ["Si", 0.8279, 0.6625, 0.9983], ["Si", 0.8348, 0.162, 0.9995], ["C", 0.1639, 0.667, 0.0128], ["C", 0.332, 0.0005, 0.013], ["C", 0.1692, 0.1662, 0.0144], ["C", 0.3303, 0.5022, 0.0149], ["C", 0.4977, 0.8332, 0.0134], ["C", 0.5034, 0.3372, 0.0137], ["C", 0.6647, 0.6671, 0.0134], ["C", 0.8329, 0.9968, 0.0132], ["C", 0.6694, 0.1649, 0.0139], ["C", 0.8344, 0.4994, 0.0133], ["C", 0.9981, 0.8316, 0.0123], ["C", 0.9986, 0.3321, 0.014], ["Si", 0.1659, 0.6675, 0.0543], ["Si", 0.333, 0.9996, 0.0544], ["Si", 0.1671, 0.1655, 0.0561], ["Si", 0.3334, 0.5013, 0.0564], ["Si", 0.4994, 0.8336, 0.0546], ["Si", 0.5015, 0.3341, 0.0549], ["Si", 0.6671, 0.667, 0.0546], ["Si", 0.8321, 0.9983, 0.0546], ["Si", 0.6669, 0.1656, 0.0549], ["Si", 0.8339, 0.5006, 0.0545], ["Si", 0.9991, 0.8322, 0.0541], ["Si", 0.9988, 0.3333, 0.056], ["C", 0.1667, 0.5, 0.0688], ["C", 0.3333, 0.8333, 0.0688], ["C", 0.1667, 1.0, 0.0688], ["C", 0.3333, 0.3333, 0.0688], ["C", 0.5, 0.6667, 0.0688], ["C", 0.5, 0.1667, 0.0688], ["C", 0.6667, 0.5, 0.0688], ["C", 0.8333, 0.8333, 0.0688], ["C", 0.6667, 1.0, 0.0688], ["C", 0.8333, 0.3333, 0.0688], ["C", 0.0, 0.6667, 0.0688], ["C", 0.0, 0.1667, 0.0688], ["Si", 0.1667, 0.5, 0.1102], ["Si", 0.3333, 0.8333, 0.1102], ["Si", 0.1667, 1.0, 0.1102], ["Si", 0.3333, 0.3333, 0.1102], ["Si", 0.5, 0.6667, 0.1102], ["Si", 0.5, 0.1667, 0.1102], ["Si", 0.6667, 0.5, 0.1102], ["Si", 0.8333, 0.8333, 0.1102], ["Si", 0.6667, 1.0, 0.1102], ["Si", 0.8333, 0.3333, 0.1102], ["Si", 0.0, 0.6667, 0.1102], ["Si", 0.0, 0.1667, 0.1102], ["C", 0.1667, 0.6667, 0.124], ["C", 0.3333, 0.0, 0.124], ["C", 0.1667, 0.1667, 0.124], ["C", 0.3333, 0.5, 0.124], ["C", 0.5, 0.8333, 0.124], ["C", 0.5, 0.3333, 0.124], ["C", 0.6667, 0.6667, 0.124], ["C", 0.8333, 0.0, 0.124], ["C", 0.6667, 0.1667, 0.124], ["C", 0.8333, 0.5, 0.124], ["C", 0.0, 0.8333, 0.124], ["C", 0.0, 0.3333, 0.124], ["Si", 0.1667, 0.6667, 0.1653], ["Si", 0.3333, 0.0, 0.1653], ["Si", 0.1667, 0.1667, 0.1653], ["Si", 0.3333, 0.5, 0.1653], ["Si", 0.5, 0.8333, 0.1653], ["Si", 0.5, 0.3333, 0.1653], ["Si", 0.6667, 0.6667, 0.1653], ["Si", 0.8333, 0.0, 0.1653], ["Si", 0.6667, 0.1667, 0.1653], ["Si", 0.8333, 0.5, 0.1653], ["Si", 0.0, 0.8333, 0.1653], ["Si", 0.0, 0.3333, 0.1653], ["C", 1.0, 0.5, 0.179], ["C", 0.1667, 0.8333, 0.179], ["C", 0.0, 0.0, 0.179], ["C", 0.1667, 0.3333, 0.179], ["C", 0.3333, 0.6667, 0.179], ["C", 0.3333, 0.1667, 0.179], ["C", 0.5, 0.5, 0.179], ["C", 0.6667, 0.8333, 0.179], ["C", 0.5, 1.0, 0.179], ["C", 0.6667, 0.3333, 0.179], ["C", 0.8333, 0.6667, 0.179], ["C", 0.8333, 0.1667, 0.179], ["Si", 1.0, 0.5, 0.2204], ["Si", 0.1667, 0.8333, 0.2204], ["Si", 0.0, 0.0, 0.2204], ["Si", 0.1667, 0.3333, 0.2204], ["Si", 0.3333, 0.6667, 0.2204], ["Si", 0.3333, 0.1667, 0.2204], ["Si", 0.5, 0.5, 0.2204], ["Si", 0.6667, 0.8333, 0.2204], ["Si", 0.5, 1.0, 0.2204], ["Si", 0.6667, 0.3333, 0.2204], ["Si", 0.8333, 0.6667, 0.2204], ["Si", 0.8333, 0.1667, 0.2204], ["C", 0.1667, 0.6667, 0.2342], ["C", 0.3333, 0.0, 0.2342], ["C", 0.1667, 0.1667, 0.2342], ["C", 0.3333, 0.5, 0.2342], ["C", 0.5, 0.8333, 0.2342], ["C", 0.5, 0.3333, 0.2342], ["C", 0.6667, 0.6667, 0.2342], ["C", 0.8333, 0.0, 0.2342], ["C", 0.6667, 0.1667, 0.2342], ["C", 0.8333, 0.5, 0.2342], ["C", 0.0, 0.8333, 0.2342], ["C", 0.0, 0.3333, 0.2342], ["H", 0.1667, 0.6667, 0.2577], ["H", 0.3333, 0.0, 0.2577], ["H", 0.1667, 0.1667, 0.2577], ["H", 0.3333, 0.5, 0.2577], ["H", 0.5, 0.8333, 0.2577], ["H", 0.5, 0.3333, 0.2577], ["H", 0.6667, 0.6667, 0.2577], ["H", 0.8333, 0.0, 0.2577], ["H", 0.6667, 0.1667, 0.2577], ["H", 0.8333, 0.5, 0.2577], ["H", 0.0, 0.8333, 0.2577], ["H", 0.0, 0.3333, 0.2577], ["La", 0.3686, 0.8938, 0.772], ["O", 0.8567, 0.167, 0.9641], ["O", 0.8784, 0.3062, 0.755], ["O", 0.8366, 0.4492, 0.7024], ["O", 0.0922, 0.4372, 0.6857], ["O", 0.3197, 0.3239, 0.9125], ["O", 0.8013, 0.1281, 0.7011], ["Lu", 0.4974, 0.3967, 0.8034], ["O", 0.0243, 0.0233, 0.9645], ["O", 0.4492, 0.1589, 0.8059], ["La", 0.2051, 0.0419, 0.9273], ["Lu", 0.0947, 0.5177, 0.8684], ["La", 0.9972, 0.6498, 0.8037], ["O", 0.9664, 0.6796, 0.7522], ["O", 0.6661, 0.1948, 0.8513], ["O", 0.5646, 0.761, 0.6932], ["O", 0.1635, 0.8332, 0.9615], ["Lu", 0.203, 0.0538, 0.8021], ["O", 0.6099, 0.0035, 0.7524], ["La", 0.7649, 0.7381, 0.6713], ["O", 0.3447, 0.1701, 0.6345], ["La", 0.9169, 0.4557, 0.6577], ["O", 0.9714, 0.8788, 0.8063], ["O", 0.7887, 0.9037, 0.854], ["O", 0.5646, 0.6076, 0.7784], ["La", 0.2308, 0.9823, 0.6683], ["La", 0.9937, 0.8867, 0.8615], ["O", 0.0389, 0.1084, 0.8904], ["La", 0.6025, 0.9763, 0.6696], ["O", 0.6541, 0.8336, 0.9629], ["La", 0.7163, 0.5603, 0.7437], ["Lu", 0.0114, 0.9009, 0.7399], ["O", 0.344, 0.9661, 0.9009], ["O", 0.54, 0.9337, 0.8129], ["O", 0.3478, 0.1884, 0.9647], ["O", 0.5031, 0.0104, 0.9643], ["O", 0.2661, 0.2784, 0.7906], ["Lu", 0.2706, 0.2829, 0.8674], ["O", 0.8415, 0.1856, 0.6377], ["La", 0.6947, 0.2125, 0.7962], ["O", 0.9808, 0.6434, 0.8666], ["O", 0.2302, 0.0083, 0.7566], ["La", 0.201, 0.4458, 0.9353], ["O", 0.2253, 0.8606, 0.8152], ["La", 0.3481, 0.5284, 0.6733], ["Lu", 0.789, 0.2661, 0.9322], ["O", 0.2854, 0.249, 0.6857], ["O", 0.2272, 0.0821, 0.85], ["O", 0.4918, 0.405, 0.8496], ["Lu", 0.8418, 0.0802, 0.7453], ["O", 0.476, 0.9985, 0.6343], ["O", 0.7289, 0.4718, 0.8052], ["O", 0.3359, 0.6702, 0.6365], ["O", 0.5789, 0.3146, 0.7519], ["La", 0.7334, 0.4325, 0.8582], ["O", 0.9375, 0.4095, 0.8305], ["O", 0.5041, 0.4959, 0.6369], ["O", 0.6709, 0.3192, 0.965], ["O", 0.0059, 0.8709, 0.6948], ["O", 0.3219, 0.6602, 0.9639], ["O", 0.2585, 0.6202, 0.9024], ["O", 0.6788, 0.3388, 0.6357], ["La", 0.0291, 0.1802, 0.6744], ["O", 0.679, 0.8457, 0.6365], ["O", 0.4666, 0.5078, 0.9661], ["O", 0.0559, 0.1279, 0.7329], ["O", 0.7829, 0.8454, 0.7464], ["La", 0.5441, 0.4002, 0.9363], ["O", 0.1561, 0.8108, 0.635], ["Lu", 0.5056, 0.7168, 0.737], ["La", 0.9725, 0.6423, 0.9279], ["O", 0.8448, 0.643, 0.6357], ["O", 0.8656, 0.1124, 0.798], ["La", 0.7169, 0.854, 0.8047], ["La", 0.3213, 0.2673, 0.7358], ["Lu", 0.6888, 0.2413, 0.7216], ["O", 0.1527, 0.3695, 0.8486], ["O", 0.1654, 0.3416, 0.636], ["La", 0.4198, 0.0052, 0.8487], ["O", 0.7444, 0.43, 0.9098], ["O", 0.7132, 0.0649, 0.9084], ["O", 0.1506, 0.5794, 0.782], ["O", 0.5116, 0.1474, 0.6906], ["La", 0.4441, 0.8562, 0.928], ["La", 0.085, 0.5416, 0.7319], ["La", 0.0859, 0.349, 0.7981], ["O", 0.813, 0.6463, 0.9628], ["La", 0.8612, 0.1472, 0.8636], ["O", 0.9684, 0.8402, 0.9125], ["La", 0.8403, 0.956, 0.9307], ["Lu", 0.5126, 0.3264, 0.6653], ["O", 0.3232, 0.7483, 0.7309], ["O", 0.9776, 0.3715, 0.9024], ["O", 0.0118, 0.0028, 0.638], ["O", 0.9981, 0.4793, 0.9629], ["O", 0.6111, 0.5136, 0.695], ["O", 0.3542, 0.4975, 0.7277]]}, "definitions": "The barrier for holes is the channel's valence edge less the insulator's, and that for electrons is the insulator's conduction edge less the channel's. By our own rule, the glass's valence edge passes over one filled level for every 20 anions, which in oxides usually puts it 0.2 to 0.7 eV under the highest, and with nitrogen can put it further. Its conduction edge passes over up to as many empty levels that are spread over fewer than ten atoms.", "run_times": ["r²SCAN and HSE06 on the channel's crystal (8 atoms): 8 s on 16 vCPUs (Intel Xeon).", "melt, quench and vibrations of the glass with PET-MAD, 6 runs (90 atoms): 1,186 to 3,933 s each on 4 vCPUs (AMD EPYC).", "r²SCAN relaxation of the glass in the DFT code, 6 runs (90 atoms): 345 to 924 s each on 16 vCPUs (AMD EPYC, Intel Xeon).", "levels of the glass in the DFT code, once with HSE06 and twice with dielectric-dependent PBE0, 6 runs (90 atoms): 463 to 1,477 s each on 16 vCPUs (Intel Xeon).", "melt and quench of the insulator on the channel with PET-MAD, 10 runs (265 atoms): 1,082 to 1,375 s each on 16 vCPUs (AMD EPYC).", "r²SCAN relaxation of the stack in the DFT code, 10 runs (361 atoms): 305 to 690 s each on 16 vCPUs (Intel Xeon)."]}